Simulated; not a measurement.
{"formula": "WO2", "space_group": "P2_1/c", "property": "relaxed structure and ground state", "method": {"name": "r²SCAN0", "program": "dft", "in_general": "The crystal is relaxed with density functional theory in a plane-wave PAW code, using r²SCAN0, a hybrid of r²SCAN with a quarter of exact exchange, with spin. DFT starts from a learned potential's guess (PET-MAD or PET-OMat) where that lies near the starting structure, and from the starting structure too where the guess goes far. A few collinear magnetic orders are tried wherever a moment survives, and the relaxation keeps the starting symmetry unless such an order lowers it. All this is at 0 K, for perfectly ordered crystals, without zero-point energy, spin–orbit coupling, a Hubbard U or long-range dispersion forces. Here r²SCAN relaxes each crystal first and searches its magnetic orders. r²SCAN0 then relaxes it again on a coarser k-mesh, and its energy is corrected to the usual mesh by the change that r²SCAN shows between the two. In HSE06, where we tested it, that leaves an error of about 2 meV per atom in an insulator, and up to 20 in a metal. Where both functionals give a crystal no moments and a gap of over 0.15 eV, and r²SCAN shows that the coarser mesh displaces its structure, that is corrected in the same way."}, "values": {"volume_Å3_per_atom": 10.94, "density_g_per_cm3": 10.92, "formation_energy_eV_per_atom": -2.015, "magnetic_order": "antiferromagnetic", "net_spin_moment_μB_per_formula_unit": 0.0, "largest_atomic_spin_moment_μB": 0.29}, "structure": {"cell": {"a": 5.528, "b": 4.892, "c": 5.647, "beta": 120.7}, "sites": [["W", "4e", 0.2281, 0.0086, 0.2125], ["O", "4e", 0.1136, 0.7196, 0.3774], ["O", "4e", 0.3892, 0.1984, 0.5914]], "relaxed_in": "r²SCAN0", "starting_structure": "a guess that was made from an entry of the Crystallography Open Database, and that a learned potential may have relaxed", "before_relaxation": {"space_group": "P2_1/c", "cell": {"a": 5.564, "b": 4.899, "c": 5.664, "beta": 120.44}, "sites": [["W", "4e", 0.2309, 0.0088, 0.2162], ["O", "4e", 0.1138, 0.7212, 0.3793], ["O", "4e", 0.3901, 0.1981, 0.5916]]}}, "notes_on_the_results": {"notes": ["Relaxed WO₂: space group P2_1/c, 12 atoms in the primitive cell, 10.94 Å³ per atom, 10.92 g/cm³", "Neighbours: W has 6 O at 1.97 to 2.08 Å and 1 W at 2.44 Å [WO₆ octahedron, angles 83 to 104°]. O1 has 3 W (1 at 1.97, 1 at 1.98 and 1 at 2.00 Å). O2 has 3 W (1 at 1.98, 1 at 2.07 and 1 at 2.08 Å).", "Formation energy: −2.015 eV per atom, from bcc W (space group Im-3m) and O₂ molecules.", "Magnetism: antiferromagnetic, with no net moment. Spins are opposed in all of the W–W pairs at 2.44 Å and in none at 3.10 Å. The spins form (100) layers 2.2 to 2.6 Å apart, two up and two down. The pairs that O bridges at over 140° are W–O–W at 3.79 Å (146°), all parallel. The moments within atomic spheres, whose radii are about 0.4 of each atom's shortest bond and so grow with it, are W ±0.29 μB. r²SCAN's lowest order has no gap, and this order is the lowest with opposed spins that a search in r²SCAN with a U found. r²SCAN0 didn't give both parallel and opposed spins in states that can be compared, so no energy between orders is given.", "r²SCAN had relaxed the crystal to 11.09 Å³ per atom.", "Band gap (r²SCAN0): no result, since the search for the band edges couldn't be completed."]}, "run_times": {"this_calculation": ["The learned potential PET-MAD, first guess at the structure, which DFT may not use (12 atoms): 10 s on 4 vCPUs (Intel Xeon).", "r²SCAN single point, 9 runs (12 atoms): from 4 s (120 k-points, light settings) to 12 s (144 k-points, light settings) on 4 vCPUs, summing to 65 s.", "r²SCAN single point, 14 runs: from 4 s (12 atoms, 120 k-points, spin-polarised, light settings) to 52 s (24 atoms, 336 k-points, spin-polarised) on 16 vCPUs, summing to 3.7 min.", "r²SCAN relaxation (12 atoms, 288 k-points, 7 steps): 15 s on 16 vCPUs (Intel Xeon).", "r²SCAN+U single point, 10 runs: from 4 s (12 atoms, 120 k-points, light settings) to 12 s (12 atoms, 120 k-points, spin-polarised, light settings) on 4 vCPUs (AMD EPYC), summing to 77 s.", "r²SCAN+U single point, 12 runs: from 5 s (24 atoms, 72 k-points, spin-polarised, light settings) to 21 s (12 atoms, 672 k-points) on 16 vCPUs, summing to 2.4 min.", "r²SCAN+U single point (12 atoms, 120 k-points, spin-polarised, light settings): 12 s on 16 vCPUs (AMD EPYC).", "r²SCAN+U search for the lowest filling of the orbitals (24 atoms, 12 k-points, spin-polarised, light settings): 53 s on 4 vCPUs (AMD EPYC).", "r²SCAN0 single point, 5 runs: from 19 s (12 atoms, 126 k-points) to 2.4 min (24 atoms, 48 k-points, spin-polarised) on 16 vCPUs, summing to 5.2 min.", "r²SCAN0 single point, 5 runs: from 70 s (12 atoms, 126 k-points) to 4.8 min (24 atoms, 48 k-points, spin-polarised) on 16 vCPUs, summing to 13 min.", "PBEsol+U single point, 3 runs (spin-polarised): from 5 s (12 atoms, 3×3×3 k-mesh) to 5 s (24 atoms, 12 k-points) on 4 vCPUs (AMD EPYC), summing to 15 s.", "PBEsol+U search for the lowest filling of the orbitals (24 atoms, 12 k-points, spin-polarised, light settings): 27 s on 4 vCPUs (AMD EPYC).", "r²SCAN0 relaxation, 2 runs (7 steps): 49 s (12 atoms, 96 k-points) and 3.3 min (24 atoms, 48 k-points, spin-polarised) on 16 vCPUs (AMD EPYC).", "r²SCAN0 relaxation (24 atoms, 48 k-points, spin-polarised, 7 steps): 28 min on 16 vCPUs (Intel Xeon).", "r²SCAN single point with band energies, 3 runs (12 atoms, 320 k-points): from 9 s (bands at 442 k-points) to 32 s (bands at 1,702 k-points) on 16 vCPUs, summing to 50 s.", "r²SCAN single point with band energies (12 atoms, 320 k-points, bands at 20 k-points): 14 s on 4 vCPUs (AMD EPYC).", "r²SCAN0 single point with band energies (12 atoms, 126 k-points, bands at 8 k-points): 42 s on 16 vCPUs (Intel Xeon).", "Together these used 16 vCPU-hours."]}}